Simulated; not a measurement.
{"formula": "Gd(C2O4)Cl·3H2O", "space_group": "P2_1/c", "property": "orbital make-up of the electronic states", "method": {"name": "r²SCAN+rVV10, with Löwdin's projections of the states", "program": "our DFT code", "known_error": "In our tests on 61 crystals, our DFT code and VASP agreed within 0.05 eV on a centre and 1 point on a share nine times in ten, but another choice of orbitals often changes a share by 10 to 60% of itself, and typically moves a centre by 0.1 eV, or by 0.3 for an early metal's d and 0.7 for a metal's p."}, "notes": ["Our DFT code projects the states on free atoms' orbitals, made orthogonal by Löwdin's method, and our own script averages over energy, so counts and shares are approximate.", "A shell's centre is the mean energy of the middle 80% of its filled states, over all its element's atoms, and its marks are the means around their 10% and 90% points. Its count includes its share of the bonds, so a formally empty shell has one too.", "r²SCAN puts Gd's filled 4f states about 3 eV too high, and its empty ones too low.", "Energies are from the valence-band top, and states are counted down to −12 eV. A shell may have gaps between its marks, so its centre is a mean and needn't be a level. Weight in a distant band can pull a mark far out, and the centre too.", "The shares of the highest filled and the lowest empty state are means over any states that are degenerate with them. Those within 0.3 eV can differ, since a flatter band nearby can outweigh that state.", "The rest of the states lies in shells that aren't named, such as most elements' outer s, or in no orbital, as between the atoms. Most metals' empty p shells aren't projected on, so their neighbours' counts and shares take in part of that weight.", "The d shell of Gd is wide enough to take in part of the neighbours' states, so its weight in the filled states can be too high.", "These states are calculated without spin–orbit coupling, which would split Gd 4f.", "The remaining notes are on the crystal's structure and ground state.", "The gap in r²SCAN+rVV10 is typically 20 to 30% too narrow, by our tests.", "r²SCAN+rVV10 can choose the wrong magnetic order, or give one to a crystal that really has none."], "caution": "Some of these results are doubtful; see the notes after them.", "structure": {"cell": {"a": 5.807, "b": 15.25, "c": 8.805, "beta": 114.96}, "sites": [["Gd", "4e", 0.193, 0.1072, 0.1726], ["H", "4e", 0.0412, 0.6139, 0.7016], ["H", "4e", 0.1141, 0.6307, 0.1141], ["H", "4e", 0.1607, 0.1646, 0.5013], ["H", "4e", 0.1882, 0.179, 0.8398], ["H", "4e", 0.2354, 0.7343, 0.3542], ["H", "4e", 0.2477, 0.7248, 0.5319], ["C", "4e", 0.3907, 0.5314, 0.4514], ["C", "4e", 0.4081, 0.5391, 0.964], ["O", "4e", 0.0595, 0.1332, 0.3976], ["O", "4e", 0.0799, 0.152, 0.8863], ["O", "4e", 0.1315, 0.721, 0.4134], ["O", "4e", 0.1973, 0.5256, 0.4811], ["O", "4e", 0.2416, 0.5306, 0.8159], ["O", "4e", 0.4195, 0.5825, 0.3506], ["O", "4e", 0.4381, 0.6039, 0.0567], ["Cl", "4e", 0.4386, 0.2267, 0.7244]], "relaxed_in": "r²SCAN+rVV10", "starting_structure": "a calculated one from the Materials Project"}, "values": {"filled_shells": {"Gd 5d": {"electrons_per_atom": 1.1, "centre_eV": -3.55, "lower_mark_eV": -7.2, "upper_mark_eV": -1.0}, "Gd 4f": {"electrons_per_atom": 7.0, "centre_eV": -2.55, "lower_mark_eV": -2.7, "upper_mark_eV": -2.2}, "H 1s": {"electrons_per_atom": 0.4, "centre_eV": -6.7, "lower_mark_eV": -7.7, "upper_mark_eV": -3.6}, "C 2p": {"electrons_per_atom": 1.9, "centre_eV": -6.26, "lower_mark_eV": -10.6, "upper_mark_eV": -2.6}, "O 2p": {"electrons_per_atom": 4.8, "centre_eV": -3.48, "lower_mark_eV": -7.3, "upper_mark_eV": -0.8}, "Cl 3p": {"electrons_per_atom": 5.6, "centre_eV": -0.95, "lower_mark_eV": -2.1, "upper_mark_eV": -0.6}}, "shares_within_0.3_eV_of_the_valence_band_top_percent": {"O 2p": 74, "Cl 3p": 8, "C 2p": 8, "Gd 5d": 1, "Gd 4f": 1, "H 1s": 1, "the rest": 7}, "shares_within_0.3_eV_of_the_conduction_band_bottom_percent": {"C 2p": 46, "O 2p": 42, "Gd 4f": 4, "Gd 5d": 4, "the rest": 3}, "shares_of_the_highest_filled_state_percent": {"O 2p": 72, "Cl 3p": 12, "C 2p": 8, "Gd 5d": 1, "Gd 4f": 1, "H 1s": 1, "the rest": 7}, "shares_of_the_lowest_empty_state_percent": {"C 2p": 46, "O 2p": 39, "Gd 4f": 7, "Gd 5d": 5, "H 1s": 1, "the rest": 3}, "other_spins_edge_below_the_valence_band_top_eV": 0.01, "other_spins_edge_above_the_conduction_band_bottom_eV": 0.03, "top_and_bottom_have_opposite_spins": true}, "ground_state": {"method": "r²SCAN+rVV10", "program": "our DFT code", "energy_above_hull_meV_per_atom": 17, "magnetic_order": "ferromagnetic", "kind_of_order_is_decided_in_this_method": false}, "notes_on_the_results": {"notes": ["What a shell has below the lowest energy that is counted, as in the 2s bands of N, O and F, is left out, so its count can be short. That limit may run through a band here, so the marks and centres of C 2p may depend on it.", "The remaining notes are on the crystal's structure and ground state.", "The magnetic order is undecided, since the lowest states are too close to rank with confidence."]}, "run_times": {"this_property": ["Our DFT code, r²SCAN+rVV10 single point with density of states (68 atoms, 60 k-points, 280-point k-mesh for the density of states, spin-polarised): 13 min on 16 vCPUs (AMD EPYC)."]}}